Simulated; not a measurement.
{"formula": "Ca5Al2P6", "space_group": "Pbam", "property": "Seebeck coefficient against doping and temperature", "of": {"carriers": "electrons"}, "method": {"name": "Boltzmann equation at a constant relaxation time, on r²SCAN's bands with spin–orbit coupling", "program": "The DFT code and BoltzTraP2 26.3.1", "known_error": "In our tests on 18 doped crystals with gaps under 1 eV in r²SCAN, it missed 76 measured coefficients by 24 μV/K in the median, and nine in ten by under 100. Our checks add no k-points between the lines that a note describes, so a value can occasionally be off by several times what they show, above all where many bands cross near an edge, as in a supercell."}, "notes": ["Each mass is that of one parabolic band with as many electrons and the same conductivity or Seebeck coefficient. Those are of the electrons alone, and count the undoped crystal's own among them.", "The values without an axis are for grains of all orientations side by side.", "While one sign of carrier conducts, the coefficient depends on how the relaxation time changes with energy, and not on its length. The second set of values has scattering in proportion to the density of states, which in doped crystals missed measurements by more, nearly always falling short, and sometimes had the wrong sign.", "The highest power factor is sought among the dopings of 10¹⁷ to 10²¹ per cm³ that give the coefficient the carriers' own sign, and leave the Fermi level within 0.5 eV of the gap.", "Doping only moves the Fermi level in the static crystal's bands, which is crude at 10²¹ per cm³. Phonon drag and polarons are left out, and whether the crystal can be so doped or so heated isn't calculated."], "caution": "Some of these results are doubtful; see the notes after them.", "values": {"net_doping_per_cm3": [1e+18, 1e+19, 1e+20, 1e+21], "seebeck_coefficient_microvolt_per_K": {"300 K": [-470, -277, -118, -12], "600 K": [-564, -371, -184, -37], "900 K": [-214, -403, -226, -64]}, "seebeck_coefficient_with_scattering_by_density_of_states_microvolt_per_K": {"300 K": [-407, -214, -63, 16], "600 K": [-503, -309, -131, 12], "900 K": [-285, -354, -174, -8]}, "seebeck_coefficient_by_axis_microvolt_per_K": {"a": {"300 K": [-443, -249, -83, -25], "600 K": [-531, -335, -151, -61], "900 K": [-521, -393, -207, -92]}, "b": {"300 K": [-468, -274, -113, -3], "600 K": [-560, -364, -176, -26], "900 K": [-496, -407, -216, -51]}, "c": {"300 K": [-478, -285, -125, -15], "600 K": [-572, -380, -193, -40], "900 K": [-93, -402, -234, -67]}}, "conductivity_over_relaxation_time_1e18_per_ohm_m_s": {"300 K": [0.06, 0.59, 5.2, 27], "600 K": [0.05, 0.49, 4.6, 26], "900 K": [0.1, 0.42, 3.8, 23]}, "conductivity_over_relaxation_time_by_axis_1e18_per_ohm_m_s": {"a": {"300 K": [0.021, 0.2, 1.4, 4.3], "600 K": [0.013, 0.13, 1.0, 4.5], "900 K": [0.017, 0.094, 0.81, 4.4]}, "b": {"300 K": [0.062, 0.61, 5.3, 22], "600 K": [0.05, 0.49, 4.5, 21], "900 K": [0.076, 0.4, 3.6, 19]}, "c": {"300 K": [0.097, 0.96, 9.0, 55], "600 K": [0.087, 0.86, 8.2, 51], "900 K": [0.22, 0.77, 7.1, 46]}}, "undoped_seebeck_coefficient_microvolt_per_K": {"600 K": -73, "900 K": -22}, "undoped_seebeck_coefficient_with_scattering_by_density_of_states_microvolt_per_K": {"600 K": -369, "900 K": -139}, "undoped_seebeck_coefficient_by_axis_microvolt_per_K": {"a": {"600 K": -747, "900 K": -532}, "b": {"600 K": -616, "900 K": -466}, "c": {"600 K": 132, "900 K": 117}}, "undoped_conductivity_over_relaxation_time_1e18_per_ohm_m_s": {"600 K": 0.0046, "900 K": 0.095}, "undoped_conductivity_over_relaxation_time_by_axis_1e18_per_ohm_m_s": {"a": {"600 K": 0.0007, "900 K": 0.012}, "b": {"600 K": 0.0029, "900 K": 0.054}, "c": {"600 K": 0.01, "900 K": 0.22}}, "undoped_carriers_of_each_sign_per_cm3": {"600 K": 5.2e+16, "900 K": 1.2e+18}, "fermi_level_above_the_conduction_band_bottom_eV": {"300 K": [-0.08, -0.01, 0.08, 0.33], "600 K": [-0.21, -0.09, 0.04, 0.31], "900 K": [-0.33, -0.2, -0.01, 0.28]}, "conductivity_mass_in_electron_masses": {"300 K": [0.47, 0.48, 0.54, 1.0], "600 K": [0.57, 0.57, 0.62, 1.1], "900 K": [0.69, 0.69, 0.73, 1.2]}, "seebeck_mass_in_electron_masses": {"300 K": [0.83, 0.85, 0.95, 0.4], "600 K": [0.89, 0.89, 0.9, 0.62], "900 K": [0.87, 0.87, 0.86, 0.73]}, "highest_power_factor_over_relaxation_time_1e10_W_per_m_K2_s": {"300 K": 7.3, "600 K": 16, "900 K": 21}, "doping_at_that_power_factor_per_cm3": {"300 K": 9e+19, "600 K": 1e+20, "900 K": 2e+20}, "seebeck_coefficient_at_that_power_factor_microvolt_per_K": {"300 K": -122, "600 K": -164, "900 K": -175}, "gap_of_these_bands_eV": 0.81}, "structure": {"cell": {"a": 11.111, "b": 12.765, "c": 4.026}, "sites": [["Ca", "2a", 0, 0, 0], ["Ca", "4g", 0.0891, 0.2536, 0], ["Ca", "4g", 0.1782, 0.5101, 0], ["Al", "4h", 0.1707, 0.7115, 0.5], ["P", "4g", 0.1592, 0.8134, 0], ["P", "4h", 0.0139, 0.4121, 0.5], ["P", "4h", 0.1594, 0.1008, 0.5]], "relaxed_in": "r²SCAN", "starting_structure": "a calculated one from the Alexandria database"}, "ground_state": {"method": "r²SCAN", "program": "dft", "energy_above_hull_meV_per_atom": 12, "magnetic_order": "none"}, "notes_on_the_results": {"notes": ["The undoped crystal's own electrons and holes change the coefficient by 10 μV/K or more up to 10¹⁹ per cm³ at 900 K, and the second set's often at heavier doping and lower temperature too. Those values hang on the gap, and on giving electrons and holes the same relaxation time. r²SCAN usually makes a gap too narrow. HSE06 gives these bands a gap of 1.19 eV.", "The bands have a gap of 0.81 eV, against a gap of 0.81 eV without spin–orbit coupling.", "The sums count the calculated bands' states within 1.2 eV of the band edges, with BoltzTraP2's limit on the Fermi function's argument (fd._FD_XMAX) set to 60. For the second set, our script finds the mean squared velocity at each energy in bins of 0.005 meV, on up to eight randomly shifted k-meshes.", "BoltzTraP2 interpolated the bands from 450 k-points that symmetry leaves distinct, and misses further points near the edges by about 1 meV. The crystal's lattice planes lie up to 12.8 Å apart, so each k-point near a band edge was put on a line of 16 across the zone, at right angles to those planes. As a check, the sums were repeated with lines of half as many, and with a Fourier series that is smoother from one line to the next, each time with other random shifts. That changes the given tables of Seebeck coefficients and conductivities by 3% or less, with a coefficient's size taken as at least 86 μV/K and at most 500.", "The undoped values hang on the gap, and the coefficient above all on the assumption that electrons and holes have the same relaxation time. At 600 K they hold only for a perfect crystal, since a real one's defects can outnumber so few carriers. At 300 K so few carriers cross the gap that they aren't given.", "The remaining notes are on the crystal's structure and ground state.", "At its size, the gap in r²SCAN is typically 20 to 40% too narrow, by our tests, and can be under half the real one."]}, "run_times": {"this_property": ["r²SCAN+SOC single point with band energies, 3 runs (26 atoms, 40 k-points): from 39 s (bands at 24 k-points) to 2.0 min (bands at 106 k-points) on 16 vCPUs (Intel Xeon), summing to 4.0 min.", "r²SCAN+SOC single point with band energies, 2 runs (26 atoms, 40 k-points, bands at 147 k-points): 4.2 to 7.8 min each on 16 vCPUs (Intel Xeon).", "BoltzTraP2, band interpolation and Boltzmann transport, 3 runs (26 atoms, 16 bands): from 13 s (238 irreducible k-points) to 17 s (450 irreducible k-points) on 4 vCPUs (AMD EPYC), summing to 44 s.", "Together these used 4.3 vCPU-hours."]}}